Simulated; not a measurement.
{"formula": "Y3ZnC", "space_group": "Pnma", "property": "relaxed structure and formation energy", "method": {"name": "r²SCAN", "program": "dft", "known_error": "On alloys and other crystals with few anions or none in our tests, it missed measured formation enthalpies by 0.05 eV per atom and volumes by 1.5% on average. Its competing phases and elements may have used any of our builds. Put on one zero, their energies agreed within 0.13 meV per atom in nine of ten, but about one magnetic run in fifty ended in another state."}, "notes": ["A learned potential took the relaxation's first steps, and DFT finished it. No distortion of lower symmetry was looked for, except any that an order of spins or orbitals brings, so the crystal may be unstable against one.", "The hull is built from a list of measured and predicted phases of these elements, in the same method. Most of those were relaxed by a learned potential and then loosely by DFT, which in a few left the potential's cell as it was.", "In our tests the cohesive energies of 22 transition metals missed by 0.4 eV per atom on average, and a compound carries its elements' errors in proportion.", "The states at the Fermi level are averaged over about 0.1 eV.", "A label such as Y1 counts that element's sites, in the structure's order.", "The formation energy is relative to hcp Y (ferromagnetic in r²SCAN, unlike the real metal; the moments lower that metal by about 40 meV per Y atom), hcp Zn and graphite.", "Our list of phases has no other structure of this formula, so none was compared."], "structure": {"cell": {"a": 6.968, "b": 9.627, "c": 6.772}, "sites": [["Y", "4c", 0.0129, 0.25, 0.0878], ["Y", "8d", 0.225, 0.0427, 0.7215], ["Zn", "4c", 0.465, 0.25, 0.9844], ["C", "4a", 0, 0, 0]], "relaxed_in": "r²SCAN", "before_relaxation": {"source": "a calculated one from the Alexandria database", "space_group": "Pnma", "cell": {"a": 6.99, "b": 9.666, "c": 6.777}, "sites": [["Y", "4c", 0.014, 0.25, 0.0865], ["Y", "8d", 0.2198, 0.0415, 0.7158], ["Zn", "4c", 0.4584, 0.25, 0.9837], ["C", "4a", 0, 0, 0]]}}, "values": {"formation_energy_eV_per_atom": -0.392, "energy_above_hull_meV_per_atom": 13, "cohesive_energy_eV_per_atom": 4.68, "band_gap_eV": 0.0, "states_at_fermi_level_per_eV_per_atom": 0.75, "unenhanced_sommerfeld_coefficient_mJ_per_K2_per_mol_of_atoms": 1.77, "density_g_per_cm3": 5.03, "volume_Å3_per_atom": 22.71, "magnetic_order": "none", "dimensions_of_bonding": 3, "is_polar": false, "nearest_neighbours_Å": {"Y–C": 2.47, "Y–Zn": 2.92}, "neighbours": {"Y1": "2 C at 2.48 Å (152° apart), 2 Zn at 2.92 and 3.23 Å and 8 Y (2 at 3.48, 2 at 3.51 and 4 at 3.52 Å)", "Y2": "2 C at 2.47 and 2.49 Å (157° apart), 3 Zn (1 at 3.03, 1 at 3.15 and 1 at 3.50 Å) and 8 Y at 3.48 to 3.52 Å", "Zn": "8 Y at 2.92 to 3.50 Å", "C": "6 Y (2 at 2.47, 2 at 2.48 and 2 at 2.49 Å) [CY₆ octahedron]"}, "lowest_mixture_of_other_formulas": [{"formula": "Y2C", "space_group": "R-3m", "share_of_atoms": 0.6, "formation_energy_eV_per_atom": -0.418, "structure_is_from": "the Materials Project"}, {"formula": "YZn", "space_group": "Pm-3m", "share_of_atoms": 0.4, "formation_energy_eV_per_atom": -0.385, "structure_is_from": "the Materials Project"}], "energy_above_that_mixture_meV_per_atom": 13}, "notes_on_the_results": {"notes": ["No lower state came from starting with parallel spins."]}, "run_times": {"relaxation_and_ground_state": ["The learned potential PET-MAD, first guess at the structure, which DFT may not use (20 atoms): 9 s on 4 vCPUs (AMD EPYC).", "r²SCAN single point, 2 runs (20 atoms): 19 s (96 k-points, light settings) and 41 s (24 k-points, spin-polarised) on 4 vCPUs (AMD EPYC).", "r²SCAN single point, 3 runs (20 atoms): from 14 s (200 k-points) to 26 s (96 k-points, spin-polarised, light settings) on 16 vCPUs (AMD EPYC), summing to 55 s.", "r²SCAN relaxation (20 atoms, 96 k-points, 6 steps): 22 s on 16 vCPUs (AMD EPYC).", "r²SCAN single point with band energies (20 atoms, 96 k-points, bands at 116 k-points): 27 s on 16 vCPUs (AMD EPYC).", "Together these used 32 vCPU-minutes."]}}